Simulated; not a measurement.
{"formula": "MoTe2", "space_group": "P-6m2", "property": "point defect", "of": {"defect": "O on Te's site", "site": ["Te", "2g", 0, 0, 0.4037]}, "method": {"name": "HSE06 supercell at one k-point, with the atoms held where r²SCAN+rVV10 left them after a search in PBEsol, and corrected for its size", "program": "VASP 6.6.1, with our DFT code for the band gap and the permittivities, and pydefect 0.10.1 for the correction", "known_error": "This sort of defect wasn't checked systematically, but donors' levels deeper than 0.1 eV were 0.3 eV from measured ones on average, and anion vacancies' 0.5 eV."}, "notes": ["Charges from +2 to −2 were calculated, in a supercell of 81 atoms whose images lie 10.6 Å apart. There, at one mean-value k-point, away from Γ, VASP relaxed 15 defect structures with PBEsol, and then, with r²SCAN+rVV10, the best at each charge that the defect held. A relaxation stops, often at its first step in the second functional, once it is predicted to gain under 4 meV more in the first or 8 meV in the second, and that gain is counted. One that runs out of steps may have up to 50 meV left. The size correction (after Kumagai and Oba) uses a static permittivity of 7.2 to 19.6 by axis. Of three sites it is on the one that is lowest at a charge of 0, by 0.06 and 0.08 eV in PBEsol. Its other charges were started only there, and on another site its levels may differ.", "An electron that might trap itself beside it wasn't sought. Only the nearest neighbours are listed, so longer bonds may be left out.", "The remaining notes are on the crystal's structure and ground state.", "Without spin–orbit coupling, a narrow gap in r²SCAN+rVV10 of a compound of Sb, Te, Hg or Tl can be too wide as well as too narrow."], "caution": "Some of these results are doubtful; see the notes after them.", "values": {"host_band_gap_eV": 1.28, "stable_charges": [0], "further_charges_may_be_stable": true, "transition_levels": []}, "structure": {"cell": {"a": 3.54, "c": 22.015}, "sites": [["Mo", "1a", 0, 0, 0], ["Mo", "2h", "1/3", "2/3", 0.3222], ["Te", "2g", 0, 0, 0.2406], ["Te", "2g", 0, 0, 0.4037], ["Te", "2h", "1/3", "2/3", 0.0815]], "relaxed_in": "r²SCAN+rVV10", "starting_structure": "a calculated one from the Alexandria database"}, "ground_state": {"method": "r²SCAN+rVV10", "program": "our DFT code", "energy_above_hull_meV_per_atom": 11, "magnetic_order": "none"}, "notes_on_the_results": {"notes": ["VASP then ran HSE06 on two of the defect's structures and on the perfect cell, with the atoms held. Those are the states that were stable in r²SCAN or might become so, and the hybrid hasn't tested any other charge. The valence-band top is the perfect cell's highest level, moved by r²SCAN's step from its k-point to the true top, and the gap of 1.3 eV is HSE06's by our DFT code. These values leave out spin–orbit coupling, which narrows the ground state's gap by 0.02 eV.", "A carrier is widely spread in the hybrid. In so small a cell its exchange with itself and the size correction then make its level too deep, so that isn't settled.", "A charge of −1 isn't counted, since its last carriers are probably the band's own, which only so small a cell holds near the defect.", "As the Fermi level rises through the gap, the defect's charge seems to go from 0 to −1. (0/−1) isn't settled, and came out 1.22 eV above the valence-band top and 0.05 eV below the conduction-band bottom. No positive state was found to be stable in the gap.", "Counting from the valence-band top, the study from r²SCAN+rVV10's energies, in the same gap, has no level in the gap.", "At a charge of 0, it has 3 Mo at 2.07 Å, where Te had 3 Mo at 2.72 Å, and lies 0.9 Å off the site. At a charge of −1, with one unpaired electron and 77% of the atoms' spin on four Mo, it has 3 Mo at 2.06 Å, where Te had 3 Mo at 2.72 Å, and lies 0.9 Å off the site.", "At a charge of −1, HSE06 leaves a force of 0.8 eV/Å, net of any in the perfect cell, on an atom, so that state might gain up to some tenths of an eV by relaxing. At a charge of −1 a carrier has a wide orbital, which in so small a cell gains up to 0.06 eV too much by exchange with itself, so it may be bound that much less.", "The remaining notes are on the crystal's structure and ground state.", "The crystal lies 11 meV per atom above another structure of this formula, a measured one (COD 9009147) in space group P6_3/mmc."]}, "run_times": {"this_property": ["Our DFT code, r²SCAN single point, 2 runs (9 atoms): 6 s (49 k-points) and 12 s (242 k-points) on 4 vCPUs (AMD EPYC).", "Our DFT code, r²SCAN single point with band energies, 3 runs (9 atoms): from 11 s (128 k-points, bands at 4 k-points) to 22 s (162 k-points, bands at 75 k-points) on 4 vCPUs (AMD EPYC), summing to 47 s.", "Our DFT code, HSE06 single point with band energies (9 atoms, 128 k-points, bands at 3 k-points): 1.9 min on 16 vCPUs (AMD EPYC).", "Our DFT code, HSE06 single point (9 atoms, 128 k-points): 57 s on 16 vCPUs (AMD EPYC).", "Our DFT code, r²SCAN DFPT Γ-point phonons, permittivity and Born charges with their ground state (9 atoms, 162 k-points, further k-points of its own for the field's response): 67 s on 16 vCPUs (AMD EPYC).", "pydefect, finite-size charge corrections, 15 runs: 2 to 9 s each on 4 vCPUs, summing to 59 s.", "Its runs, timed or not, include those on the perfect crystal, and the semilocal search for the defect's structures."]}}